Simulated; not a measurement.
{"formula": "ScNiRuZn", "space_group": "Pmmm", "property": "relaxed structure and formation energy", "method": {"name": "r²SCAN", "program": "dft", "known_error": "On alloys and other crystals with few anions or none in our tests, it missed measured formation enthalpies by 0.05 eV per atom and volumes by 1.5% on average. Its competing phases and elements may have used any of our builds. Put on one zero, their energies agreed within 0.13 meV per atom in nine of ten, but about one magnetic run in fifty ended in another state."}, "notes": ["A learned potential took the relaxation's first steps, and DFT finished it. No distortion of lower symmetry was looked for, except any that an order of spins or orbitals brings, so the crystal may be unstable against one.", "The hull is built from a list of measured and predicted phases of these elements, in the same method. Most of those were relaxed by a learned potential and then loosely by DFT, which in a few left the potential's cell as it was.", "In our tests the cohesive energies of 22 transition metals missed by 0.4 eV per atom on average, and a compound carries its elements' errors in proportion.", "The states at the Fermi level are averaged over about 0.1 eV.", "Our list of phases has no other structure of this formula, so none was compared."], "values": {"formation_energy_eV_per_atom": -0.383, "energy_above_hull_meV_per_atom": 36, "cohesive_energy_eV_per_atom": 4.5, "band_gap_eV": 0.0, "states_at_fermi_level_per_eV_per_atom": 0.44, "unenhanced_sommerfeld_coefficient_mJ_per_K2_per_mol_of_atoms": 1.03, "density_g_per_cm3": 8.01, "volume_Å3_per_atom": 14.0, "magnetic_order": "none", "dimensions_of_bonding": 3, "is_polar": false, "nearest_neighbours_Å": {"Ni–Zn": 2.63, "Sc–Ru": 2.63}, "neighbours": {"Sc": "4 Ru at 2.63 Å, 4 Ni at 2.64 Å, 4 Zn at 2.92 Å and 2 Sc at 3.28 Å", "Ni": "4 Zn at 2.63 Å, 4 Sc at 2.64 Å and 4 Ru at 2.92 Å", "Ru": "4 Sc at 2.63 Å, 4 Zn at 2.64 Å and 4 Ni at 2.92 Å", "Zn": "4 Ni at 2.63 Å, 4 Ru at 2.64 Å and 4 Sc at 2.92 Å"}, "shortest_distances_of_other_pairs_Å": {"Ni–Ni": 3.28, "Ru–Ru": 3.28, "Zn–Zn": 3.28}, "lowest_mixture_of_other_formulas": [{"formula": "ScNi4Zn", "space_group": "F-43m", "share_of_atoms": 0.375, "formation_energy_eV_per_atom": -0.384, "structure_is_by_analogy": true}, {"formula": "ScRuZn2", "space_group": "I4/mmm", "share_of_atoms": 0.365, "formation_energy_eV_per_atom": -0.438, "structure_is_from": "Alexandria"}, {"formula": "ScRu2", "space_group": "P6_3/mmc", "share_of_atoms": 0.202, "formation_energy_eV_per_atom": -0.404, "structure_is_from": "the Materials Project"}, {"formula": "Sc6Ru5Zn", "space_group": "Immm", "share_of_atoms": 0.058, "formation_energy_eV_per_atom": -0.591, "structure_is_from": "Alexandria"}], "energy_above_that_mixture_meV_per_atom": 36}, "structure": {"cell": {"a": 3.278, "b": 4.116, "c": 4.15}, "sites": [["Sc", "1a", 0, 0, 0], ["Ni", "1d", 0.5, 0, 0.5], ["Ru", "1f", 0.5, 0.5, 0], ["Zn", "1g", 0, 0.5, 0.5]], "relaxed_in": "r²SCAN", "before_relaxation": {"source": "a calculated one from the Alexandria database", "space_group": "Pmmm", "cell": {"a": 3.321, "b": 4.154, "c": 4.191}, "sites": [["Sc", "1a", 0, 0, 0], ["Ni", "1d", 0.5, 0, 0.5], ["Ru", "1f", 0.5, 0.5, 0], ["Zn", "1g", 0, 0.5, 0.5]]}}, "notes_on_the_results": {"notes": ["The formation energy is relative to hcp Sc (ferromagnetic in r²SCAN, unlike the real metal; the moments lower that metal by about 40 meV per Sc atom), ferromagnetic fcc Ni, hcp Ru and hcp Zn.", "No lower state came from starting with parallel or opposed spins."]}, "run_times": {"relaxation_and_ground_state": ["The learned potential PET-OMat, first guess at the structure, which DFT may not use (4 atoms): 9 s on 4 vCPUs (AMD EPYC).", "r²SCAN single point, 10 runs: from 8 s (4 atoms, 160 k-points, spin-polarised) to 19 s (8 atoms, 288 k-points, spin-polarised, light settings) on 4 vCPUs (AMD EPYC), summing to 2.2 min.", "r²SCAN relaxation (4 atoms, 672 k-points, 6 steps): 19 s on 4 vCPUs (AMD EPYC).", "r²SCAN relaxation (4 atoms, 3,520 k-points, 5 steps): 16 s on 16 vCPUs (AMD EPYC).", "r²SCAN single point with band energies (4 atoms, 756 k-points, bands at 570 k-points): 14 s on 4 vCPUs (AMD EPYC).", "Together these used 16 vCPU-minutes."]}}